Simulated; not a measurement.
{"material": "amorphous Ga₂O₃ on monolayer WSe₂", "family": "amorphous insulators on monolayer channels", "design": {"channel": "WSe2", "host": "Ga", "guest": null, "share": 0.5, "nitrogen": 0}, "what": "one periodic stack of amorphous Ga₂O₃ and monolayer WSe₂, with two interfaces", "formula": "Ga58W12H8O91Se24", "method": "A stack is periodic, with one perfect trigonal prismatic sheet of 12 formula units between the two faces of a film of the insulator. The film was melted and quenched alone by the learned potential PET-MAD, with every mass set to 25 u, and four hydrogens on each face, which extra anions balance (two H₂O in an oxide). Restraints kept it within 21 Å, the anions apart, and each hydrogen on an anion near its face. That potential, with D3's dispersion, laid the sheet on the film and set the stack's height. Then r²SCAN+rVV10 relaxed its atoms for up to about eight steps at Γ, and r²SCAN at one other k-point lined up the sheet and the film's middle by the potentials at their atoms. The insulator's edges are medians over 6 cells of the glass alone, which PET-MAD quenched and r²SCAN relaxed. They are from PBE0 with 1/ε∞ of exact exchange, in one snapshot of PET-MAD's zero-point and 300 K vibrations. The sheet is cut from the 2H crystal, as r²SCAN+rVV10 relaxes that. Its edges are the free sheet's in HSE06, each moved as spin–orbit coupling moves r²SCAN's. The code is our DFT code, but for the crystal, the spin–orbit shifts and the glass's ε∞, which are VASP's.", "check_against_measurements": {"summary": "This method failed its check, against 20 barriers for holes by photoemission on MoS₂ and WS₂ of one or more layers. A change of insulator was 1.31 eV off (root mean square), where 0.5 was allowed and predicting no change gives 1.28. The values were 1.0 eV off, and the worst, one each of TiO₂ and ZnO, 2.5 eV. Three changes of channel on silica were 0.95 eV off, against 0.57. Six conduction edges by internal photoemission were from 0.4 eV too low to 1.4 eV too high. These figures are from before hydrogen was tethered to the anions in the melt. The channel's gap, which the barrier for electrons subtracts, is unchecked, as are the density, the permittivity and the bonds.", "properties": {}}, "caveats": ["The barriers rest on the dipoles of the film's faces, which the potential and the assumed amount of hydrogen set, and the standard errors leave that out. The potential feels no long-range field, and nothing keeps a film unpolarised. So a stack's barriers are for the film's middle, between faces whose own can differ by 2 eV. An insulator that is grown on a sheet may meet it quite differently, and its screening of the sheet's gap isn't included.", "A stack has a gap if r²SCAN gives it over 0.3 eV at its one k-point. The others are averaged in, and the mean is unsound if they are the majority.", "By our own rule, a cell is partly crystallised if its cations' strongest Bragg peak is over half a perfect crystal's. Glassy ones have 0.15 to 0.4 of it, and some lie between.", "The hybrid's gaps of these glasses can miss those of real films by about 2 eV either way. Silica's is 9.9 eV against a measured 8.9 (Afanas'ev and Stesmans, 2000).", "The quick quench leaves defects in some films, such as molecules of water, or silicon with under four anions."], "this_stack": {"electron_barrier_ev": -0.852, "hole_barrier_ev": 3.775, "r2scan_gap_at_one_k_point_ev": 1.118}, "mean_of_all_stacks": {"electron_barrier_ev": -0.771, "hole_barrier_ev": 3.694, "percent_with_a_gap": 100.0}, "partly_crystallised": false, "strongest_bragg_peak_of_the_cations": 0.195, "closest_pair_across_without_hydrogen": {"atoms": "Se–O", "angstrom": 2.88}, "hydrogens_on_no_anion": 0, "oxygens_with_two_or_more_hydrogens": 0, "quench_ps": 15.6, "structure_from_learned_potential": {"lattice_angstrom": [[11.424, 0.0, 0.0], [-5.712, 9.894, 0.0], [0.0, 0.0, 25.362]], "sites_fractional": [["W", 0.1456, 0.6404, 0.0722], ["Se", 0.8129, 0.3068, 0.007], ["Se", 0.8108, 0.3075, 0.1382], ["W", 0.3115, 0.9736, 0.0718], ["Se", 0.979, 0.6402, 0.0068], ["Se", 0.9787, 0.6402, 0.1375], ["W", 0.1451, 0.1402, 0.0726], ["Se", 0.8118, 0.8076, 0.0063], ["Se", 0.8107, 0.8057, 0.1373], ["W", 0.3119, 0.4736, 0.0724], ["Se", 0.9781, 0.1405, 0.0083], ["Se", 0.9786, 0.1394, 0.1385], ["W", 0.477, 0.8058, 0.0713], ["Se", 0.1439, 0.4719, 0.0074], ["Se", 0.146, 0.4749, 0.1385], ["W", 0.4784, 0.3077, 0.072], ["Se", 0.1445, 0.974, 0.0065], ["Se", 0.1438, 0.9717, 0.1373], ["W", 0.6446, 0.6397, 0.0715], ["Se", 0.311, 0.3068, 0.0067], ["Se", 0.3119, 0.307, 0.1379], ["W", 0.8114, 0.9732, 0.0726], ["Se", 0.4778, 0.6392, 0.006], ["Se", 0.4794, 0.6408, 0.1371], ["W", 0.645, 0.1409, 0.0724], ["Se", 0.311, 0.8069, 0.006], ["Se", 0.3121, 0.8073, 0.1373], ["W", 0.8118, 0.4735, 0.0721], ["Se", 0.4792, 0.1412, 0.0065], ["Se", 0.4776, 0.1406, 0.1374], ["W", 0.9777, 0.8064, 0.0719], ["Se", 0.6458, 0.4731, 0.0062], ["Se", 0.6454, 0.4742, 0.1375], ["W", 0.9783, 0.3068, 0.0735], ["Se", 0.6458, 0.9745, 0.0065], ["Se", 0.6423, 0.9714, 0.1367], ["Ga", 0.3089, 0.6519, 0.7081], ["O", 0.1882, 0.2239, 0.3523], ["Ga", 0.2155, 0.8729, 0.5621], ["Ga", 0.1743, 0.0995, 0.8005], ["O", 0.3431, 0.3431, 0.5627], ["O", 0.5113, 0.5604, 0.7912], ["O", 0.0084, 0.8122, 0.737], ["Ga", 0.6252, 0.6037, 0.641], ["O", 0.3898, 0.5871, 0.5749], ["O", 0.2483, 0.2811, 0.8356], ["O", 0.2496, 0.0619, 0.2569], ["Ga", 0.2859, 0.6685, 0.5854], ["O", 0.2414, 0.9845, 0.8029], ["Ga", 0.7711, 0.0081, 0.7202], ["O", 0.0297, 0.5309, 0.373], ["O", 0.1309, 0.2722, 0.633], ["O", 0.9533, 0.605, 0.6664], ["Ga", 0.5164, 0.2896, 0.4046], ["O", 0.3759, 0.8022, 0.639], ["Ga", 0.8212, 0.0485, 0.3527], ["O", 0.4754, 0.3425, 0.7545], ["O", 0.4469, 0.9839, 0.4596], ["O", 0.6389, 0.1654, 0.5447], ["Ga", 0.0251, 0.497, 0.6427], ["O", 0.9141, 0.4837, 0.2678], ["O", 0.3111, 0.7979, 0.5339], ["Ga", 0.3208, 0.9085, 0.6759], ["Ga", 0.1115, 0.856, 0.2694], ["O", 0.0097, 0.3472, 0.8087], ["Ga", 0.002, 0.2453, 0.5838], ["O", 0.5741, 0.2875, 0.4737], ["O", 0.8566, 0.0714, 0.5765], ["O", 0.4571, 0.2652, 0.3332], ["O", 0.3884, 0.9771, 0.3394], ["O", 0.2919, 0.6787, 0.3423], ["O", 0.1045, 0.611, 0.582], ["O", 0.6368, 0.5625, 0.5666], ["Ga", 0.8893, 0.8419, 0.7807], ["Ga", 0.1059, 0.3324, 0.3552], ["O", 0.4933, 0.7284, 0.7044], ["O", 0.8044, 0.1284, 0.2294], ["O", 0.2062, 0.2151, 0.742], ["O", 0.738, 0.8577, 0.7579], ["Ga", 0.8972, 0.3725, 0.4037], ["Ga", 0.478, 0.516, 0.5313], ["Ga", 0.5103, 0.4492, 0.3196], ["O", 0.3852, 0.6987, 0.445], ["Ga", 0.7307, 0.8509, 0.4651], ["O", 0.4433, 0.0757, 0.6978], ["O", 0.8522, 0.4901, 0.8885], ["Ga", 0.0749, 0.5619, 0.3013], ["O", 0.8448, 0.7039, 0.3501], ["O", 0.6734, 0.5053, 0.2832], ["Ga", 0.0343, 0.9779, 0.5013], ["O", 0.9477, 0.0198, 0.3142], ["O", 0.2534, 0.7778, 0.7294], ["Ga", 0.5529, 0.7333, 0.7732], ["Ga", 0.6272, 0.1449, 0.6976], ["O", 0.6666, 0.7484, 0.2695], ["O", 0.7535, 0.3931, 0.3749], ["Ga", 0.1019, 0.137, 0.6828], ["O", 0.731, 0.1393, 0.7537], ["Ga", 0.5573, 0.8381, 0.6362], ["Ga", 0.1506, 0.817, 0.7759], ["Ga", 0.4613, 0.5922, 0.4234], ["Ga", 0.2629, 0.1651, 0.5818], ["O", 0.9461, 0.7899, 0.2414], ["Ga", 0.8016, 0.4685, 0.7005], ["O", 0.9932, 1.0, 0.8147], ["O", 0.7137, 0.5815, 0.6981], ["O", 0.8125, 0.9169, 0.4001], ["O", 0.1075, 0.3764, 0.5323], ["Ga", 0.4298, 0.1141, 0.2882], ["O", 0.1498, 0.4403, 0.2957], ["O", 0.6601, 0.981, 0.3219], ["Ga", 0.4669, 0.8445, 0.4926], ["Ga", 0.1012, 0.2941, 0.8579], ["Ga", 0.1983, 0.3591, 0.4779], ["Ga", 0.8758, 0.5662, 0.8248], ["O", 0.1773, 0.7406, 0.2695], ["O", 0.8669, 0.3292, 0.4734], ["O", 0.6601, 0.0112, 0.6662], ["O", 0.1103, 0.9318, 0.3354], ["O", 0.925, 0.3527, 0.5937], ["Ga", 0.7915, 0.6933, 0.2776], ["O", 0.6908, 0.7908, 0.6309], ["Ga", 0.3416, 0.3903, 0.7741], ["O", 0.9192, 0.2356, 0.3685], ["O", 0.5603, 0.8778, 0.5627], ["Ga", 0.207, 0.6263, 0.4119], ["O", 0.9265, 0.3962, 0.7033], ["Ga", 0.3374, 0.5651, 0.3], ["O", 0.7964, 0.6726, 0.8112], ["O", 0.4406, 0.5501, 0.3529], ["O", 0.5833, 0.4745, 0.396], ["Ga", 0.7501, 0.3943, 0.2959], ["Ga", 0.0053, 0.4738, 0.5306], ["Ga", 0.133, 0.0892, 0.3006], ["O", 0.9468, 0.1434, 0.7147], ["O", 0.3342, 0.0643, 0.5503], ["O", 0.3836, 0.4425, 0.4686], ["O", 0.4538, 0.458, 0.6606], ["O", 0.1765, 0.8747, 0.633], ["O", 0.3918, 0.4428, 0.2643], ["O", 0.7625, 0.4475, 0.7738], ["O", 0.6045, 0.6722, 0.4699], ["O", 0.8624, 0.654, 0.4579], ["Ga", 0.6398, 0.5169, 0.7668], ["O", 0.4643, 0.782, 0.8195], ["O", 0.0822, 0.0587, 0.5655], ["O", 0.2612, 0.5229, 0.7631], ["Ga", 0.3036, 0.4289, 0.6219], ["O", 0.9798, 0.1571, 0.8959], ["O", 0.461, 0.9799, 0.2478], ["Ga", 0.7681, 0.564, 0.3985], ["Ga", 0.4768, 0.1171, 0.5063], ["O", 0.892, 0.7555, 0.5991], ["O", 0.3463, 0.1304, 0.423], ["O", 0.6257, 0.2222, 0.2757], ["O", 0.1839, 0.7888, 0.4115], ["O", 0.6421, 0.3081, 0.6756], ["Ga", 0.8733, 0.9127, 0.5989], ["Ga", 0.0503, 0.7219, 0.4614], ["Ga", 0.7013, 0.0421, 0.5432], ["O", 0.6643, 0.9659, 0.4746], ["O", 0.1776, 0.4351, 0.415], ["O", 0.0681, 0.6445, 0.8102], ["Ga", 0.3628, 0.8287, 0.2941], ["O", 0.2143, 0.5337, 0.653], ["O", 0.122, 0.1766, 0.4687], ["O", 0.8491, 0.8609, 0.5174], ["Ga", 0.4518, 0.2648, 0.6886], ["O", 0.0787, 0.8366, 0.5166], ["O", 0.0871, 0.5853, 0.473], ["O", 0.1885, 0.4865, 0.8756], ["Ga", 0.9448, 0.8842, 0.3697], ["O", 0.2882, 0.1655, 0.653], ["Ga", 0.9166, 0.2704, 0.7483], ["Ga", 0.7334, 0.3352, 0.5121], ["O", 0.4164, 0.7135, 0.254], ["O", 0.0581, 0.9498, 0.4297], ["Ga", 0.1874, 0.1295, 0.4131], ["Ga", 0.1408, 0.5315, 0.8092], ["Ga", 0.8168, 0.6517, 0.5387], ["O", 0.9764, 0.9587, 0.6627], ["Ga", 0.6466, 0.0708, 0.2646], ["Ga", 0.9948, 0.7881, 0.6615], ["O", 0.8406, 0.4998, 0.5407], ["Ga", 0.3265, 0.9573, 0.4059], ["H", 0.6859, 0.8273, 0.2904], ["H", 0.8366, 0.0668, 0.2373], ["H", 0.5123, 0.7382, 0.2521], ["H", 0.4314, 0.4689, 0.2296], ["H", 0.4897, 0.8758, 0.8176], ["H", 0.2844, 0.5324, 0.8829], ["H", 0.9605, 0.0778, 0.8747], ["H", 0.9152, 0.5528, 0.9138]]}, "structure_after_r2scan": {"lattice_angstrom": [[11.424, 0.0, 0.0], [-5.712, 9.894, 0.0], [0.0, 0.0, 25.362]], "sites_fractional": [["W", 0.1231, 0.5966, 0.0739], ["Se", 0.7899, 0.263, 0.0077], ["Se", 0.7887, 0.2659, 0.1395], ["W", 0.2894, 0.9299, 0.0734], ["Se", 0.9569, 0.5975, 0.0083], ["Se", 0.9554, 0.5966, 0.1394], ["W", 0.1228, 0.0961, 0.0741], ["Se", 0.789, 0.7642, 0.0079], ["Se", 0.7879, 0.7604, 0.1397], ["W", 0.2877, 0.4289, 0.0737], ["Se", 0.9537, 0.0943, 0.0097], ["Se", 0.957, 0.096, 0.1403], ["W", 0.455, 0.7635, 0.0738], ["Se", 0.1203, 0.428, 0.0083], ["Se", 0.1223, 0.4301, 0.1403], ["W", 0.4554, 0.2643, 0.0729], ["Se", 0.1223, 0.9301, 0.0077], ["Se", 0.1228, 0.9284, 0.1394], ["W", 0.6225, 0.596, 0.0731], ["Se", 0.2871, 0.2626, 0.0074], ["Se", 0.2895, 0.2635, 0.1395], ["W", 0.788, 0.9285, 0.0751], ["Se", 0.4546, 0.5963, 0.0078], ["Se", 0.4559, 0.5959, 0.1389], ["W", 0.623, 0.0977, 0.074], ["Se", 0.2891, 0.7629, 0.0076], ["Se", 0.289, 0.7638, 0.1396], ["W", 0.7887, 0.43, 0.0731], ["Se", 0.4563, 0.0969, 0.0075], ["Se", 0.4554, 0.0988, 0.1388], ["W", 0.9554, 0.7634, 0.0738], ["Se", 0.6225, 0.4301, 0.0069], ["Se", 0.622, 0.4295, 0.1392], ["W", 0.9548, 0.2626, 0.0747], ["Se", 0.6231, 0.9302, 0.0085], ["Se", 0.6206, 0.9296, 0.14], ["Ga", 0.3135, 0.6595, 0.7077], ["O", 0.1918, 0.2352, 0.3486], ["Ga", 0.226, 0.8941, 0.5616], ["Ga", 0.1777, 0.1108, 0.7994], ["O", 0.3648, 0.3675, 0.5667], ["O", 0.5168, 0.5671, 0.7872], ["O", 0.0098, 0.8204, 0.7343], ["Ga", 0.6234, 0.6116, 0.6418], ["O", 0.3925, 0.6034, 0.5726], ["O", 0.2555, 0.2927, 0.8319], ["O", 0.2526, 0.0703, 0.2555], ["Ga", 0.2876, 0.6824, 0.5834], ["O", 0.2429, 0.9937, 0.799], ["Ga", 0.7773, 0.0131, 0.7195], ["O", 0.0358, 0.546, 0.3719], ["O", 0.1413, 0.2868, 0.634], ["O", 0.9561, 0.6099, 0.6638], ["Ga", 0.5199, 0.3018, 0.4045], ["O", 0.3803, 0.8137, 0.637], ["Ga", 0.8242, 0.0602, 0.3518], ["O", 0.4803, 0.348, 0.7523], ["O", 0.4521, 0.9949, 0.4581], ["O", 0.6433, 0.1718, 0.5438], ["Ga", 0.0274, 0.4997, 0.6401], ["O", 0.9144, 0.4878, 0.2673], ["O", 0.3166, 0.8151, 0.5332], ["Ga", 0.3229, 0.9129, 0.6758], ["Ga", 0.1192, 0.8691, 0.2687], ["O", 0.0188, 0.3555, 0.8073], ["Ga", 0.0187, 0.2469, 0.5798], ["O", 0.5825, 0.2963, 0.4722], ["O", 0.8598, 0.0791, 0.579], ["O", 0.4621, 0.2768, 0.3334], ["O", 0.39, 0.9897, 0.339], ["O", 0.3068, 0.6961, 0.3444], ["O", 0.1057, 0.6173, 0.5798], ["O", 0.6395, 0.5736, 0.5676], ["Ga", 0.8947, 0.8497, 0.7811], ["Ga", 0.1113, 0.3443, 0.3529], ["O", 0.4985, 0.7561, 0.7074], ["O", 0.8079, 0.1282, 0.2321], ["O", 0.2131, 0.221, 0.739], ["O", 0.7435, 0.8631, 0.7572], ["Ga", 0.9051, 0.3856, 0.4021], ["Ga", 0.4842, 0.5352, 0.5306], ["Ga", 0.5143, 0.4602, 0.3193], ["O", 0.3881, 0.7072, 0.4466], ["Ga", 0.738, 0.8648, 0.4649], ["O", 0.4504, 0.0753, 0.7013], ["O", 0.8576, 0.4844, 0.8841], ["Ga", 0.0754, 0.5717, 0.2995], ["O", 0.8503, 0.7138, 0.3522], ["O", 0.6779, 0.5153, 0.2844], ["Ga", 0.043, 0.0017, 0.5], ["O", 0.9489, 0.0286, 0.3137], ["O", 0.2533, 0.7823, 0.7283], ["Ga", 0.5586, 0.7419, 0.7738], ["Ga", 0.6376, 0.1503, 0.6977], ["O", 0.6677, 0.7542, 0.2734], ["O", 0.7595, 0.4048, 0.3755], ["Ga", 0.1065, 0.1448, 0.6805], ["O", 0.7398, 0.1444, 0.7538], ["Ga", 0.5603, 0.8486, 0.6361], ["Ga", 0.1513, 0.824, 0.774], ["Ga", 0.4675, 0.6047, 0.4233], ["Ga", 0.2803, 0.1889, 0.5813], ["O", 0.9507, 0.8002, 0.2436], ["Ga", 0.8055, 0.473, 0.6984], ["O", 0.9975, 0.0088, 0.8145], ["O", 0.7162, 0.5841, 0.6954], ["O", 0.8148, 0.9273, 0.3995], ["O", 0.121, 0.3872, 0.5304], ["Ga", 0.4332, 0.1247, 0.2871], ["O", 0.1564, 0.4575, 0.2953], ["O", 0.6594, 0.9924, 0.3244], ["Ga", 0.4725, 0.8562, 0.492], ["Ga", 0.1147, 0.3109, 0.8583], ["Ga", 0.2042, 0.3712, 0.4734], ["Ga", 0.8791, 0.5707, 0.8234], ["O", 0.1816, 0.751, 0.2718], ["O", 0.8774, 0.3398, 0.4721], ["O", 0.6696, 0.0212, 0.6648], ["O", 0.1159, 0.9469, 0.3351], ["O", 0.9373, 0.3548, 0.591], ["Ga", 0.7955, 0.7028, 0.2788], ["O", 0.6935, 0.7995, 0.6321], ["Ga", 0.3476, 0.3995, 0.7696], ["O", 0.9254, 0.2483, 0.3672], ["O", 0.566, 0.8866, 0.5626], ["Ga", 0.2118, 0.6409, 0.4111], ["O", 0.9282, 0.3983, 0.7009], ["Ga", 0.3447, 0.5789, 0.3004], ["O", 0.8021, 0.6791, 0.8104], ["O", 0.4462, 0.5609, 0.3535], ["O", 0.5895, 0.4867, 0.3974], ["Ga", 0.7514, 0.4023, 0.296], ["Ga", 0.0128, 0.4779, 0.5289], ["Ga", 0.133, 0.0989, 0.2974], ["O", 0.9534, 0.1475, 0.7141], ["O", 0.3456, 0.0828, 0.5506], ["O", 0.3898, 0.4542, 0.4684], ["O", 0.4506, 0.4984, 0.6665], ["O", 0.1813, 0.8834, 0.6323], ["O", 0.3932, 0.4518, 0.2656], ["O", 0.7669, 0.4543, 0.7714], ["O", 0.6092, 0.6858, 0.4714], ["O", 0.8655, 0.6621, 0.462], ["Ga", 0.6445, 0.5227, 0.7642], ["O", 0.472, 0.7808, 0.8244], ["O", 0.102, 0.1043, 0.5604], ["O", 0.2665, 0.5312, 0.7618], ["Ga", 0.3086, 0.4483, 0.6219], ["O", 0.0042, 0.1819, 0.9017], ["O", 0.4641, 0.9883, 0.248], ["Ga", 0.7741, 0.5749, 0.4003], ["Ga", 0.4833, 0.1275, 0.5049], ["O", 0.8963, 0.7629, 0.5961], ["O", 0.3495, 0.1429, 0.4233], ["O", 0.6285, 0.2303, 0.2763], ["O", 0.1883, 0.8021, 0.4128], ["O", 0.6451, 0.3085, 0.6756], ["Ga", 0.8658, 0.914, 0.5972], ["Ga", 0.0571, 0.7388, 0.4637], ["Ga", 0.708, 0.051, 0.5439], ["O", 0.6685, 0.9771, 0.475], ["O", 0.1834, 0.4496, 0.4124], ["O", 0.0711, 0.6522, 0.808], ["Ga", 0.3688, 0.84, 0.2948], ["O", 0.2166, 0.5471, 0.652], ["O", 0.1224, 0.1902, 0.4616], ["O", 0.8601, 0.8894, 0.5175], ["Ga", 0.4528, 0.2466, 0.6933], ["O", 0.0912, 0.8629, 0.5164], ["O", 0.0904, 0.598, 0.4727], ["O", 0.1971, 0.502, 0.8742], ["Ga", 0.9481, 0.8956, 0.3688], ["O", 0.3009, 0.1737, 0.6519], ["Ga", 0.9251, 0.2769, 0.7472], ["Ga", 0.7402, 0.3386, 0.5104], ["O", 0.4202, 0.7245, 0.2539], ["O", 0.0604, 0.96, 0.4291], ["Ga", 0.1898, 0.1368, 0.4084], ["Ga", 0.1456, 0.5409, 0.8081], ["Ga", 0.8164, 0.6449, 0.5406], ["O", 0.9855, 0.9684, 0.6565], ["Ga", 0.6489, 0.0781, 0.2646], ["Ga", 0.9978, 0.794, 0.659], ["O", 0.8416, 0.4979, 0.5431], ["Ga", 0.33, 0.9702, 0.4053], ["H", 0.6839, 0.8309, 0.2951], ["H", 0.8327, 0.0596, 0.2372], ["H", 0.5156, 0.7504, 0.2495], ["H", 0.4265, 0.4733, 0.2297], ["H", 0.5046, 0.8754, 0.8302], ["H", 0.2921, 0.554, 0.8831], ["H", 0.9761, 0.0972, 0.8832], ["H", 0.9079, 0.5428, 0.9131]]}, "definitions": "The barrier for holes is the channel's valence edge less the insulator's, and that for electrons is the insulator's conduction edge less the channel's. By our own rule, the glass's valence edge passes over one filled level for every 20 anions, which in oxides usually puts it 0.2 to 0.7 eV under the highest, and with nitrogen can put it further. Its conduction edge passes over up to as many empty levels that are spread over fewer than ten atoms.", "run_times": ["r²SCAN and HSE06 on the channel in our DFT code, 2 runs (3 to 12 atoms): 24 to 45 s each on 16 vCPUs (AMD EPYC, Intel Xeon).", "melt, quench and vibrations of the glass with PET-MAD, 6 runs (125 atoms): 2,142 to 2,286 s each on 4 vCPUs (AMD EPYC).", "r²SCAN relaxation of the glass in our DFT code, 6 runs (125 atoms): 135 to 645 s each on 16 vCPUs (AMD EPYC, Intel Xeon).", "levels of the glass in our DFT code, once with HSE06 and twice with dielectric-dependent PBE0, 6 runs (125 atoms): 434 to 827 s each on 16 vCPUs (AMD EPYC).", "melt and quench of the film with PET-MAD, 16 runs (157 atoms): 2,646 to 3,785 s each on 4 vCPUs (AMD EPYC).", "relaxation of the sheet on the film with PET-MAD and D3, 16 runs (193 atoms): 417 to 870 s each on 4 vCPUs (AMD EPYC).", "r²SCAN+rVV10 relaxation of the stack in our DFT code, 15 runs (193 atoms): 83 to 254 s each on 16 vCPUs (AMD EPYC, Intel Xeon).", "r²SCAN+rVV10 relaxation of the stack in our DFT code, with no result as it stopped with an error, 2 runs: 199 to 214 s each on 16 vCPUs (AMD EPYC)."]}